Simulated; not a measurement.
{"formula": "Ca2Pd4GaAl3", "space_group": "P-4m2", "property": "relaxed structure and formation energy", "method": {"name": "r²SCAN", "program": "dft", "known_error": "On alloys and other crystals with few anions or none in our tests, it missed measured formation enthalpies by 0.05 eV per atom and volumes by 1.5% on average. Its competing phases and elements may have used any of our builds. Put on one zero, their energies agreed within 0.13 meV per atom in nine of ten, but about one magnetic run in fifty ended in another state."}, "notes": ["A learned potential took the relaxation's first steps, and DFT finished it. No distortion of lower symmetry was looked for, except any that an order of spins or orbitals brings, so the crystal may be unstable against one.", "The hull is built from a list of measured and predicted phases of these elements, in the same method. Most of those were relaxed by a learned potential and then loosely by DFT, which in a few left the potential's cell as it was.", "In our tests the cohesive energies of 22 transition metals missed by 0.4 eV per atom on average, and a compound carries its elements' errors in proportion.", "The states at the Fermi level are averaged over about 0.1 eV.", "A label such as Pd1 counts that element's sites, in the structure's order.", "Our list of phases has no other structure of this formula, so none was compared."], "values": {"formation_energy_eV_per_atom": -0.789, "energy_above_hull_meV_per_atom": 50, "cohesive_energy_eV_per_atom": 4.21, "band_gap_eV": 0.0, "states_at_fermi_level_per_eV_per_atom": 0.43, "unenhanced_sommerfeld_coefficient_mJ_per_K2_per_mol_of_atoms": 1.02, "density_g_per_cm3": 5.77, "volume_Å3_per_atom": 18.89, "magnetic_order": "none", "dimensions_of_bonding": 3, "is_polar": false, "nearest_neighbours_Å": {"Pd–Al": 2.45, "Pd–Ga": 2.53, "Ca–Pd": 3.27}, "neighbours": {"Ca": "8 Pd (4 at 3.27 and 4 at 3.33 Å), 2 Ga at 3.32 Å and 6 Al (2 at 3.32 and 4 at 3.34 Å)", "Pd1 and Pd2": "4 Al at 2.49 Å, 4 Pd at 3.10 Å and 4 Ca at 3.27 Å [distorted cuboctahedron]", "Pd3": "3 Al (1 at 2.45 and 2 at 2.53 Å), 2 Ga at 2.53 Å and 4 Ca at 3.33 Å", "Ga": "4 Pd at 2.53 Å, 4 Al at 3.10 Å and 4 Ca at 3.32 Å", "Al1": "4 Pd at 2.53 Å, 4 Ga at 3.10 Å and 4 Ca at 3.32 Å", "Al2": "5 Pd (1 at 2.45 and 4 at 2.49 Å) and 4 Ca at 3.34 Å"}, "shortest_distances_of_other_pairs_Å": {"Al–Al": 3.91}, "lowest_mixture_of_other_formulas": [{"formula": "PdAl", "space_group": "P2_13", "share_of_atoms": 0.467, "formation_energy_eV_per_atom": -0.926, "structure_is_from": "the Materials Project"}, {"formula": "Ca3Pd2Ga2", "space_group": "Pbcm", "share_of_atoms": 0.35, "formation_energy_eV_per_atom": -0.744, "structure_is_from": "the Materials Project"}, {"formula": "CaPd2Al3", "space_group": "P6/mmm", "share_of_atoms": 0.1, "formation_energy_eV_per_atom": -0.808}, {"formula": "Ca2Pd2Al", "space_group": "C2/c", "share_of_atoms": 0.083, "formation_energy_eV_per_atom": -0.787, "structure_is_from": "the Materials Project"}], "energy_above_that_mixture_meV_per_atom": 50}, "structure": {"cell": {"a": 4.385, "c": 9.826}, "sites": [["Ca", "2g", 0, 0.5, 0.2464], ["Pd", "1a", 0, 0, 0], ["Pd", "1b", 0.5, 0.5, 0], ["Pd", "2g", 0, 0.5, 0.6295], ["Ga", "1c", 0.5, 0.5, 0.5], ["Al", "1d", 0, 0, 0.5], ["Al", "2g", 0, 0.5, 0.8792]], "relaxed_in": "r²SCAN", "before_relaxation": {"source": "a calculated one from the Alexandria database", "space_group": "P-4m2", "cell": {"a": 4.367, "c": 10.102}, "sites": [["Ca", "2g", 0, 0.5, 0.2466], ["Pd", "1a", 0, 0, 0], ["Pd", "1b", 0.5, 0.5, 0], ["Pd", "2g", 0, 0.5, 0.633], ["Ga", "1c", 0.5, 0.5, 0.5], ["Al", "1d", 0, 0, 0.5], ["Al", "2g", 0, 0.5, 0.8778]]}}, "notes_on_the_results": {"notes": ["The formation energy is relative to fcc Ca, fcc Pd (ferromagnetic in r²SCAN, unlike the real metal; the moments lower that metal by about 10 meV per Pd atom), α-Ga and fcc Al.", "No lower state came from starting with parallel spins."]}, "run_times": {"relaxation_and_ground_state": ["The learned potential PET-MAD, first guess at the structure, which DFT may not use (10 atoms): 13 s on 4 vCPUs (AMD EPYC).", "r²SCAN single point, 5 runs (10 atoms): from 12 s (192 k-points, light settings) to 21 s (486 k-points) on 4 vCPUs (AMD EPYC), summing to 86 s.", "r²SCAN relaxation (10 atoms, 196 k-points, 5 steps): 23 s on 4 vCPUs (AMD EPYC).", "r²SCAN relaxation (10 atoms, 486 k-points, 5 steps): 18 s on 16 vCPUs (AMD EPYC).", "r²SCAN single point with band energies (10 atoms, 256 k-points, bands at 126 k-points): 13 s on 16 vCPUs (AMD EPYC).", "Together these used 16 vCPU-minutes."]}}